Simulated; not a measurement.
{"formula": "Ta2V3Ni", "space_group": "R-3m", "property": "relaxed structure and formation energy", "method": {"name": "r²SCAN", "program": "dft", "known_error": "On alloys and other crystals with few anions or none in our tests, it missed measured formation enthalpies by 0.05 eV per atom and volumes by 1.5% on average. Its competing phases and elements may have used any of our builds. Put on one zero, their energies agreed within 0.13 meV per atom in nine of ten, but about one magnetic run in fifty ended in another state."}, "notes": ["A learned potential took the relaxation's first steps, and DFT finished it. No distortion of lower symmetry was looked for, except any that an order of spins or orbitals brings, so the crystal may be unstable against one.", "The values with spin–orbit coupling rest on a further run, with no atom moved. All the others leave it out.", "The hull is built from a list of measured and predicted phases of these elements, in the same method. Most of those were relaxed by a learned potential and then loosely by DFT, which in a few left the potential's cell as it was.", "In our tests the cohesive energies of 22 transition metals missed by 0.4 eV per atom on average, and a compound carries its elements' errors in proportion.", "The states at the Fermi level are averaged over about 0.1 eV.", "The formation energy is relative to bcc Ta, bcc V and ferromagnetic fcc Ni.", "Our list of phases has no other structure of this formula, so none was compared."], "values": {"formation_energy_eV_per_atom": -0.159, "energy_above_hull_meV_per_atom": 24, "cohesive_energy_eV_per_atom": 5.92, "band_gap_eV": 0.0, "states_at_fermi_level_per_eV_per_atom": 1.05, "unenhanced_sommerfeld_coefficient_mJ_per_K2_per_mol_of_atoms": 2.47, "density_g_per_cm3": 11.06, "volume_Å3_per_atom": 14.35, "magnetic_order": "none", "formation_energy_with_spin_orbit_eV_per_atom": -0.162, "band_gap_with_spin_orbit_eV": 0.0, "states_at_fermi_level_with_spin_orbit_per_eV_per_atom": 1.06, "dimensions_of_bonding": 3, "is_polar": false, "nearest_neighbours_Å": {"V–V": 2.45, "V–Ni": 2.51, "Ta–Ni": 2.87}, "neighbours": {"Ta": "3 Ni at 2.87 Å, 9 V at 2.92 Å and 4 Ta (3 at 2.99 and 1 at 3.18 Å)", "V": "4 V at 2.45 Å, 2 Ni at 2.51 Å and 6 Ta at 2.92 Å [icosahedron]", "Ni": "6 V at 2.51 Å and 6 Ta at 2.87 Å [icosahedron]"}, "lowest_mixture_of_other_formulas": [{"formula": "TaV2", "space_group": "P6_3/mmc", "share_of_atoms": 0.75, "formation_energy_eV_per_atom": -0.136, "structure_is_by_analogy": true}, {"formula": "TaNi3", "space_group": "I4/mmm", "share_of_atoms": 0.2, "formation_energy_eV_per_atom": -0.341, "structure_is_from": "the Materials Project"}, {"formula": "Ta2Ni", "space_group": "I4/mcm", "share_of_atoms": 0.05, "formation_energy_eV_per_atom": -0.253, "structure_is_from": "the Materials Project"}], "energy_above_that_mixture_meV_per_atom": 24}, "structure": {"cell": {"a": 4.902, "c": 12.411}, "sites": [["Ta", "6c", 0, 0, 0.3721], ["V", "9d", 0.5, 0, 0.5], ["Ni", "3a", 0, 0, 0]], "relaxed_in": "r²SCAN", "before_relaxation": {"source": "a calculated one from the Alexandria database", "space_group": "R-3m", "cell": {"a": 4.93, "c": 12.495}, "sites": [["Ta", "6c", 0, 0, 0.3721], ["V", "9d", 0.5, 0, 0.5], ["Ni", "3a", 0, 0, 0]]}}, "notes_on_the_results": {"notes": ["The TaV₂ in the mixture lies 15 meV per atom below a measured form, which is in space group Fd-3m (COD 1527465).", "The relaxed crystal is itself among the listed phases, one built by analogy with a form of Ta₂V₃Mn.", "No lower state came from starting with parallel or opposed spins."]}, "run_times": {"relaxation_and_ground_state": ["The learned potential PET-OMat, first guess at the structure, which DFT may not use (6 atoms): 9 s on 4 vCPUs (AMD EPYC).", "r²SCAN single point, 12 runs: from 6 s (6 atoms, 432 k-points, light settings) to 38 s (12 atoms, 196 k-points, spin-polarised, light settings) on 4 vCPUs (Intel Xeon), summing to 3.3 min.", "r²SCAN single point, 5 runs (12 atoms, spin-polarised, light settings): from 9 s (196 k-points) to 33 s (256 k-points) on 16 vCPUs, summing to 98 s.", "r²SCAN relaxation (6 atoms, 432 k-points, 4 steps): 18 s on 4 vCPUs (Intel Xeon).", "r²SCAN single point with band energies (6 atoms, 8×8×8 k-mesh, bands at 278 k-points): 16 s on 4 vCPUs (Intel Xeon).", "r²SCAN single point with density of states (6 atoms, 6×6×6 k-mesh, 12×12×12 k-mesh for the density of states): 10 s on 4 vCPUs (Intel Xeon).", "r²SCAN+SOC single point with density of states (6 atoms, 6×6×6 k-mesh, 12×12×12 k-mesh for the density of states): 17 s on 16 vCPUs (Intel Xeon).", "Together these used 47 vCPU-minutes."]}}